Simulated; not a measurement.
{"formula": "IrSn4", "space_group": "P3_121", "property": "vacancy", "of": {"defect": "Sn vacancy", "site": ["Sn", "3b", 0.0842, 0, "5/6"], "charge": 0}, "method": {"name": "r²SCAN supercell, relaxed in a fixed cell", "program": "dft", "known_error": "In 25 pure metals the vacancy's energy was 0.3 eV from the measured one on average and up to 1.1 eV off; no alloy or metallic compound was checked, and of magnetic compounds only two oxides, whose O vacancies were 0.3 and 0.9 eV too high."}, "notes": ["It is in a supercell of 60 atoms that repeats every 11.0 Å.", "An element's sites are numbered in the order in which the structure lists them.", "The values leave out spin–orbit coupling.", "The remaining notes are on the crystal's structure and ground state.", "r²SCAN puts grey tin, the reference for Sn, about 0.1 eV per atom too far below white tin, the metal (against the real difference in Mehl et al., arXiv:2010.07168). So a metal's formation energy can be about 0.1 eV too high for each Sn atom, as our fit to measured intermetallics also finds, with a wide scatter. That changes its energy above the hull only where elemental Sn is a competing phase."], "caution": "Some of these results are doubtful; see the notes after them.", "structure": {"cell": {"a": 6.849, "c": 8.617}, "sites": [["Ir", "3a", 0.3117, 0, "1/3"], ["Sn", "3b", 0.0842, 0, "5/6"], ["Sn", "3b", 0.6289, 0, "5/6"], ["Sn", "6c", 0.2341, 0.4952, 0.9344]], "relaxed_in": "r²SCAN", "starting_structure": "a calculated one from the Materials Cloud three-dimensional crystals database, as copied in the data set Massive Atomic Diversity"}, "values": {"formation_energy_with_its_atom_put_in_its_element_eV": 0.2, "the_same_with_no_atom_moved_eV": 1.12, "element_as": "grey Sn (space group Fd-3m)", "change_of_net_moment_muB": 0.0}, "ground_state": {"method": "r²SCAN", "program": "dft", "energy_above_hull_meV_per_atom": 13, "magnetic_order": "none"}, "notes_on_the_results": {"notes": ["Of the sites that DFT relaxed, the cheapest is Sn1.", "Relaxing moves the nearest atoms: 2 Ir by 0.14 Å outwards on average; 7 Sn by between 0.28 Å inwards and 0.06 Å outwards.", "A learned potential (PET-OMat) gave DFT its first guesses, and found no other low minimum by pushing the atoms around this vacancy. Also relaxed: Sn3, 1.32 eV higher (its largest move is Sn's 0.29 Å). That comparison is only on the relaxation's coarser k-points. A further site was relaxed only with that potential, which puts Sn2 higher, though it can misrank them.", "The crystal lies above a mixture that has elemental Sn, so Sn's chemical potential in it may be above the element's, which would raise the energy by as much."]}, "run_times": {"this_property": ["The learned potential PET-OMat, relaxations of a supercell with a vacancy (59 atoms, 3 defect positions): 37 s on 16 vCPUs (AMD EPYC).", "r²SCAN relaxation in a fixed cell, 3 runs (18 k-points): from 85 s (60 atoms, 5 steps) to 2.5 min (59 atoms, 6 steps) on 16 vCPUs (AMD EPYC), summing to 5.5 min.", "r²SCAN single point, 8 runs: from 47 s (59 atoms, 18 k-points) to 4.3 min (59 atoms, 18 k-points, spin-polarised) on 16 vCPUs (AMD EPYC), summing to 19 min.", "r²SCAN single point (15 atoms, 72 k-points): 32 s on 4 vCPUs (AMD EPYC).", "Together these used 6.7 vCPU-hours.", "Its runs, timed or not, include those on the perfect crystal, but not any shared ones behind its element's energy."]}}